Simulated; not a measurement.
{"series": "A molecule breaks one of a surface atom's bonds (the proton's relay: none; the surface: Si(111), with one H on each top Si atom; the site: 1; the bond: to *Si (a back bond); the atom's end groups: H₂F; the atom's bonds to the solid: 1; the added atom: Si)", "what_changes": "the etchant", "about": "These values are gathered from the members' own records, and the series may have further members that aren't given here. A pair of members is compared in the methods that have both. The methods disagree on it if two put it in opposite orders, each by more than any stated margin, and it's otherwise too close to tell if one is within that margin. Signs are counted likewise. A percentage is null where the mean size is within the margin. Agreement between methods doesn't show that they're right.", "quantities": [{"quantity": "the barrier from the lowest earlier minimum on the surface to the saddle, in eV", "methods_and_checks": ["Plane-wave PAW DFT on slabs in the DFT code, with no zero-point terms. A learned potential proposed the structures, r²SCAN+rVV10 converged them, and any other method is a single point on those. Where 17 saddles from the same search were set against experiments, mostly for small molecules on silicon and metals, r²SCAN+rVV10's energy from the gas was off by 0.38 eV on average (70% of their mean size), and too low in 16. Against seven measured activation energies of eliminations from silanes, halodisilanes and germanes in the gas, r²SCAN+rVV10 with zero-point terms was off by 0.18 eV on average (8%), and missed our mark on the changes between like reactions (0.28 eV off, or about 100% of their mean size). On those molecules ωB97M-V (7%) and CCSD(T) (5%) met our marks. The highest step of one atom's removal didn't predict the measured activation energies of eight whole etches of Si and SiO₂, and missed our mark. Three of those, all by halogens or their atoms, had a stage for which no path to a stable product was found, and the other five were off by 0.8 eV on average (about 80%). RPBE has no dispersion term, so can put a state that dispersion binds, as it does a large adsorbed molecule, far too high. The methods' agreement is therefore also counted without it. A value “on a cluster” is a hybrid's on the slab, corrected to the named method on a cluster that is cut from it, and so isn't independent of that hybrid's."], "members": [{"member": "HCl", "r²SCAN+rVV10": 1.2, "CCSD(T) on a cluster": 1.54, "HSE06-D3(BJ)": 1.34, "rev-vdW-DF2": 1.19, "RPBE": 1.49, "ωB97M-V": 1.44}, {"member": "HF", "r²SCAN+rVV10": 1.35, "CCSD(T) on a cluster": 1.73, "HSE06-D3(BJ)": 1.55, "rev-vdW-DF2": 1.33, "RPBE": 1.5, "ωB97M-V": 1.56}], "agreement": {"margin": 0.03, "all methods but CCSD(T) on a cluster and RPBE": {"on_each_member's_sign": {"agree": 2, "disagree": 0}, "on_each_pair's_order": {"agree": 1, "disagree": 0}}, "all methods": {"on_each_member's_sign": {"agree": 2, "disagree": 0}, "on_each_pair's_order": {"agree": 0, "disagree": 0, "too_close_to_tell": 1}}, "HSE06-D3(BJ) against r²SCAN+rVV10": {"on_each_member's_sign": {"agree": 2, "disagree": 0}, "on_each_pair's_order": {"agree": 1, "disagree": 0}, "mean_difference": 0.17, "mean_absolute_difference_as_percent_of_the_mean_size": 13.3, "mean_absolute_difference_in_changes_between_members_as_percent_of_their_mean_size": 40.0}, "rev-vdW-DF2 against r²SCAN+rVV10": {"on_each_member's_sign": {"agree": 2, "disagree": 0}, "on_each_pair's_order": {"agree": 1, "disagree": 0}, "mean_difference": -0.015, "mean_absolute_difference_as_percent_of_the_mean_size": 1.2, "mean_absolute_difference_in_changes_between_members_as_percent_of_their_mean_size": 6.7}, "ωB97M-V against r²SCAN+rVV10": {"on_each_member's_sign": {"agree": 2, "disagree": 0}, "on_each_pair's_order": {"agree": 1, "disagree": 0}, "mean_difference": 0.225, "mean_absolute_difference_as_percent_of_the_mean_size": 17.6, "mean_absolute_difference_in_changes_between_members_as_percent_of_their_mean_size": 20.0}, "CCSD(T) on a cluster against r²SCAN+rVV10": {"on_each_member's_sign": {"agree": 2, "disagree": 0}, "on_each_pair's_order": {"agree": 1, "disagree": 0}, "mean_difference": 0.36, "mean_absolute_difference_as_percent_of_the_mean_size": 28.2, "mean_absolute_difference_in_changes_between_members_as_percent_of_their_mean_size": 26.7}, "RPBE against r²SCAN+rVV10": {"on_each_member's_sign": {"agree": 2, "disagree": 0}, "on_each_pair's_order": {"agree": 0, "disagree": 0, "too_close_to_tell": 1}, "mean_difference": 0.22, "mean_absolute_difference_as_percent_of_the_mean_size": 17.3, "mean_absolute_difference_in_changes_between_members_as_percent_of_their_mean_size": 93.3}}}, {"quantity": "the largest rise on the whole way from the reactants to the products, any desorption included, in eV", "methods_and_checks": ["Plane-wave PAW DFT on slabs in the DFT code, with no zero-point terms. A learned potential proposed the structures, r²SCAN+rVV10 converged them, and any other method is a single point on those. Where 17 saddles from the same search were set against experiments, mostly for small molecules on silicon and metals, r²SCAN+rVV10's energy from the gas was off by 0.38 eV on average (70% of their mean size), and too low in 16. Against seven measured activation energies of eliminations from silanes, halodisilanes and germanes in the gas, r²SCAN+rVV10 with zero-point terms was off by 0.18 eV on average (8%), and missed our mark on the changes between like reactions (0.28 eV off, or about 100% of their mean size). On those molecules ωB97M-V (7%) and CCSD(T) (5%) met our marks. The highest step of one atom's removal didn't predict the measured activation energies of eight whole etches of Si and SiO₂, and missed our mark. Three of those, all by halogens or their atoms, had a stage for which no path to a stable product was found, and the other five were off by 0.8 eV on average (about 80%). RPBE has no dispersion term, so can put a state that dispersion binds, as it does a large adsorbed molecule, far too high. The methods' agreement is therefore also counted without it. A value “on a cluster” is a hybrid's on the slab, corrected to the named method on a cluster that is cut from it, and so isn't independent of that hybrid's."], "members": [{"member": "HCl", "r²SCAN+rVV10": 1.2, "CCSD(T) on a cluster": 1.54, "HSE06-D3(BJ)": 1.34, "rev-vdW-DF2": 1.19, "RPBE": 1.49, "ωB97M-V": 1.44}, {"member": "HF", "r²SCAN+rVV10": 1.35, "CCSD(T) on a cluster": 1.73, "HSE06-D3(BJ)": 1.55, "rev-vdW-DF2": 1.33, "RPBE": 1.5, "ωB97M-V": 1.56}], "agreement": {"margin": 0.03, "all methods but CCSD(T) on a cluster and RPBE": {"on_each_member's_sign": {"agree": 2, "disagree": 0}, "on_each_pair's_order": {"agree": 1, "disagree": 0}}, "all methods": {"on_each_member's_sign": {"agree": 2, "disagree": 0}, "on_each_pair's_order": {"agree": 0, "disagree": 0, "too_close_to_tell": 1}}, "HSE06-D3(BJ) against r²SCAN+rVV10": {"on_each_member's_sign": {"agree": 2, "disagree": 0}, "on_each_pair's_order": {"agree": 1, "disagree": 0}, "mean_difference": 0.17, "mean_absolute_difference_as_percent_of_the_mean_size": 13.3, "mean_absolute_difference_in_changes_between_members_as_percent_of_their_mean_size": 40.0}, "rev-vdW-DF2 against r²SCAN+rVV10": {"on_each_member's_sign": {"agree": 2, "disagree": 0}, "on_each_pair's_order": {"agree": 1, "disagree": 0}, "mean_difference": -0.015, "mean_absolute_difference_as_percent_of_the_mean_size": 1.2, "mean_absolute_difference_in_changes_between_members_as_percent_of_their_mean_size": 6.7}, "ωB97M-V against r²SCAN+rVV10": {"on_each_member's_sign": {"agree": 2, "disagree": 0}, "on_each_pair's_order": {"agree": 1, "disagree": 0}, "mean_difference": 0.225, "mean_absolute_difference_as_percent_of_the_mean_size": 17.6, "mean_absolute_difference_in_changes_between_members_as_percent_of_their_mean_size": 20.0}, "CCSD(T) on a cluster against r²SCAN+rVV10": {"on_each_member's_sign": {"agree": 2, "disagree": 0}, "on_each_pair's_order": {"agree": 1, "disagree": 0}, "mean_difference": 0.36, "mean_absolute_difference_as_percent_of_the_mean_size": 28.2, "mean_absolute_difference_in_changes_between_members_as_percent_of_their_mean_size": 26.7}, "RPBE against r²SCAN+rVV10": {"on_each_member's_sign": {"agree": 2, "disagree": 0}, "on_each_pair's_order": {"agree": 0, "disagree": 0, "too_close_to_tell": 1}, "mean_difference": 0.22, "mean_absolute_difference_as_percent_of_the_mean_size": 17.3, "mean_absolute_difference_in_changes_between_members_as_percent_of_their_mean_size": 93.3}}}, {"quantity": "the saddle's energy from the gas, in eV", "methods_and_checks": ["Plane-wave PAW DFT on slabs in the DFT code, with no zero-point terms. A learned potential proposed the structures, r²SCAN+rVV10 converged them, and any other method is a single point on those. Where 17 saddles from the same search were set against experiments, mostly for small molecules on silicon and metals, r²SCAN+rVV10's energy from the gas was off by 0.38 eV on average (70% of their mean size), and too low in 16. Against seven measured activation energies of eliminations from silanes, halodisilanes and germanes in the gas, r²SCAN+rVV10 with zero-point terms was off by 0.18 eV on average (8%), and missed our mark on the changes between like reactions (0.28 eV off, or about 100% of their mean size). On those molecules ωB97M-V (7%) and CCSD(T) (5%) met our marks. The highest step of one atom's removal didn't predict the measured activation energies of eight whole etches of Si and SiO₂, and missed our mark. Three of those, all by halogens or their atoms, had a stage for which no path to a stable product was found, and the other five were off by 0.8 eV on average (about 80%). RPBE has no dispersion term, so can put a state that dispersion binds, as it does a large adsorbed molecule, far too high. The methods' agreement is therefore also counted without it. A value “on a cluster” is a hybrid's on the slab, corrected to the named method on a cluster that is cut from it, and so isn't independent of that hybrid's."], "members": [{"member": "HCl", "r²SCAN+rVV10": 0.99, "CCSD(T) on a cluster": 1.32, "HSE06-D3(BJ)": 1.09, "rev-vdW-DF2": 0.98, "RPBE": 1.5, "ωB97M-V": 1.22}, {"member": "HF", "r²SCAN+rVV10": 1.05, "CCSD(T) on a cluster": 1.44, "HSE06-D3(BJ)": 1.27, "rev-vdW-DF2": 1.06, "RPBE": 1.42, "ωB97M-V": 1.27}], "agreement": {"margin": 0.03, "all methods but CCSD(T) on a cluster and RPBE": {"on_each_member's_sign": {"agree": 2, "disagree": 0}, "on_each_pair's_order": {"agree": 1, "disagree": 0}}, "all methods": {"on_each_member's_sign": {"agree": 2, "disagree": 0}, "on_each_pair's_order": {"agree": 0, "disagree": 1}}, "HSE06-D3(BJ) against r²SCAN+rVV10": {"on_each_member's_sign": {"agree": 2, "disagree": 0}, "on_each_pair's_order": {"agree": 1, "disagree": 0}, "mean_difference": 0.16, "mean_absolute_difference_as_percent_of_the_mean_size": 15.7, "mean_absolute_difference_in_changes_between_members_as_percent_of_their_mean_size": 200.0}, "rev-vdW-DF2 against r²SCAN+rVV10": {"on_each_member's_sign": {"agree": 2, "disagree": 0}, "on_each_pair's_order": {"agree": 1, "disagree": 0}, "mean_difference": 0.0, "mean_absolute_difference_as_percent_of_the_mean_size": 1.0, "mean_absolute_difference_in_changes_between_members_as_percent_of_their_mean_size": 33.3}, "ωB97M-V against r²SCAN+rVV10": {"on_each_member's_sign": {"agree": 2, "disagree": 0}, "on_each_pair's_order": {"agree": 1, "disagree": 0}, "mean_difference": 0.225, "mean_absolute_difference_as_percent_of_the_mean_size": 22.1, "mean_absolute_difference_in_changes_between_members_as_percent_of_their_mean_size": 16.7}, "CCSD(T) on a cluster against r²SCAN+rVV10": {"on_each_member's_sign": {"agree": 2, "disagree": 0}, "on_each_pair's_order": {"agree": 1, "disagree": 0}, "mean_difference": 0.36, "mean_absolute_difference_as_percent_of_the_mean_size": 35.3, "mean_absolute_difference_in_changes_between_members_as_percent_of_their_mean_size": 100.0}, "RPBE against r²SCAN+rVV10": {"on_each_member's_sign": {"agree": 2, "disagree": 0}, "on_each_pair's_order": {"agree": 0, "disagree": 1}, "mean_difference": 0.44, "mean_absolute_difference_as_percent_of_the_mean_size": 43.1, "mean_absolute_difference_in_changes_between_members_as_percent_of_their_mean_size": 233.3}}}, {"quantity": "the adsorption energy, in eV", "methods_and_checks": ["Plane-wave PAW DFT on slabs in the DFT code, with no zero-point terms. A learned potential proposed the structures, r²SCAN+rVV10 converged them, and any other method is a single point on those. Where 17 saddles from the same search were set against experiments, mostly for small molecules on silicon and metals, r²SCAN+rVV10's energy from the gas was off by 0.38 eV on average (70% of their mean size), and too low in 16. Against seven measured activation energies of eliminations from silanes, halodisilanes and germanes in the gas, r²SCAN+rVV10 with zero-point terms was off by 0.18 eV on average (8%), and missed our mark on the changes between like reactions (0.28 eV off, or about 100% of their mean size). On those molecules ωB97M-V (7%) and CCSD(T) (5%) met our marks. The highest step of one atom's removal didn't predict the measured activation energies of eight whole etches of Si and SiO₂, and missed our mark. Three of those, all by halogens or their atoms, had a stage for which no path to a stable product was found, and the other five were off by 0.8 eV on average (about 80%). RPBE has no dispersion term, so can put a state that dispersion binds, as it does a large adsorbed molecule, far too high. The methods' agreement is therefore also counted without it. A value “on a cluster” is a hybrid's on the slab, corrected to the named method on a cluster that is cut from it, and so isn't independent of that hybrid's."], "members": [{"member": "HCl", "r²SCAN+rVV10": -0.21, "CCSD(T) on a cluster": -0.22, "HSE06-D3(BJ)": -0.25, "rev-vdW-DF2": -0.21, "RPBE": 0.01, "ωB97M-V": -0.22}, {"member": "HF", "r²SCAN+rVV10": -0.31, "CCSD(T) on a cluster": -0.29, "HSE06-D3(BJ)": -0.28, "rev-vdW-DF2": -0.27, "RPBE": -0.08, "ωB97M-V": -0.29}], "agreement": {"margin": 0.03, "all methods but CCSD(T) on a cluster and RPBE": {"on_each_member's_sign": {"agree": 2, "disagree": 0}, "on_each_pair's_order": {"agree": 0, "disagree": 0, "too_close_to_tell": 1}}, "all methods": {"on_each_member's_sign": {"agree": 1, "disagree": 0, "too_close_to_tell": 1}, "on_each_pair's_order": {"agree": 0, "disagree": 0, "too_close_to_tell": 1}}, "HSE06-D3(BJ) against r²SCAN+rVV10": {"on_each_member's_sign": {"agree": 2, "disagree": 0}, "on_each_pair's_order": {"agree": 0, "disagree": 0, "too_close_to_tell": 1}, "mean_difference": -0.005, "mean_absolute_difference_as_percent_of_the_mean_size": 13.5, "mean_absolute_difference_in_changes_between_members_as_percent_of_their_mean_size": 70.0}, "rev-vdW-DF2 against r²SCAN+rVV10": {"on_each_member's_sign": {"agree": 2, "disagree": 0}, "on_each_pair's_order": {"agree": 1, "disagree": 0}, "mean_difference": 0.02, "mean_absolute_difference_as_percent_of_the_mean_size": 7.7, "mean_absolute_difference_in_changes_between_members_as_percent_of_their_mean_size": 40.0}, "ωB97M-V against r²SCAN+rVV10": {"on_each_member's_sign": {"agree": 2, "disagree": 0}, "on_each_pair's_order": {"agree": 1, "disagree": 0}, "mean_difference": 0.005, "mean_absolute_difference_as_percent_of_the_mean_size": 5.8, "mean_absolute_difference_in_changes_between_members_as_percent_of_their_mean_size": 30.0}, "CCSD(T) on a cluster against r²SCAN+rVV10": {"on_each_member's_sign": {"agree": 2, "disagree": 0}, "on_each_pair's_order": {"agree": 1, "disagree": 0}, "mean_difference": 0.005, "mean_absolute_difference_as_percent_of_the_mean_size": 5.8, "mean_absolute_difference_in_changes_between_members_as_percent_of_their_mean_size": 30.0}, "RPBE against r²SCAN+rVV10": {"on_each_member's_sign": {"agree": 1, "disagree": 0, "too_close_to_tell": 1}, "on_each_pair's_order": {"agree": 1, "disagree": 0}, "mean_difference": 0.225, "mean_absolute_difference_as_percent_of_the_mean_size": 86.5, "mean_absolute_difference_in_changes_between_members_as_percent_of_their_mean_size": 10.0}}}, {"quantity": "the reaction energy, in eV", "methods_and_checks": ["Plane-wave PAW DFT on slabs in the DFT code, with no zero-point terms. A learned potential proposed the structures, r²SCAN+rVV10 converged them, and any other method is a single point on those. Where 17 saddles from the same search were set against experiments, mostly for small molecules on silicon and metals, r²SCAN+rVV10's energy from the gas was off by 0.38 eV on average (70% of their mean size), and too low in 16. Against seven measured activation energies of eliminations from silanes, halodisilanes and germanes in the gas, r²SCAN+rVV10 with zero-point terms was off by 0.18 eV on average (8%), and missed our mark on the changes between like reactions (0.28 eV off, or about 100% of their mean size). On those molecules ωB97M-V (7%) and CCSD(T) (5%) met our marks. The highest step of one atom's removal didn't predict the measured activation energies of eight whole etches of Si and SiO₂, and missed our mark. Three of those, all by halogens or their atoms, had a stage for which no path to a stable product was found, and the other five were off by 0.8 eV on average (about 80%). RPBE has no dispersion term, so can put a state that dispersion binds, as it does a large adsorbed molecule, far too high. The methods' agreement is therefore also counted without it. A value “on a cluster” is a hybrid's on the slab, corrected to the named method on a cluster that is cut from it, and so isn't independent of that hybrid's."], "members": [{"member": "HCl", "r²SCAN+rVV10": -0.83, "CCSD(T) on a cluster": -0.79, "HSE06-D3(BJ)": -0.63, "rev-vdW-DF2": -0.73, "RPBE": -0.93, "ωB97M-V": -0.84}, {"member": "HF", "r²SCAN+rVV10": -1.32, "CCSD(T) on a cluster": -1.32, "HSE06-D3(BJ)": -1.04, "rev-vdW-DF2": -1.2, "RPBE": -1.34, "ωB97M-V": -1.32}], "agreement": {"margin": 0.03, "all methods but CCSD(T) on a cluster and RPBE": {"on_each_member's_sign": {"agree": 2, "disagree": 0}, "on_each_pair's_order": {"agree": 1, "disagree": 0}}, "all methods": {"on_each_member's_sign": {"agree": 2, "disagree": 0}, "on_each_pair's_order": {"agree": 1, "disagree": 0}}, "HSE06-D3(BJ) against r²SCAN+rVV10": {"on_each_member's_sign": {"agree": 2, "disagree": 0}, "on_each_pair's_order": {"agree": 1, "disagree": 0}, "mean_difference": 0.24, "mean_absolute_difference_as_percent_of_the_mean_size": 22.3, "mean_absolute_difference_in_changes_between_members_as_percent_of_their_mean_size": 16.3}, "rev-vdW-DF2 against r²SCAN+rVV10": {"on_each_member's_sign": {"agree": 2, "disagree": 0}, "on_each_pair's_order": {"agree": 1, "disagree": 0}, "mean_difference": 0.11, "mean_absolute_difference_as_percent_of_the_mean_size": 10.2, "mean_absolute_difference_in_changes_between_members_as_percent_of_their_mean_size": 4.1}, "ωB97M-V against r²SCAN+rVV10": {"on_each_member's_sign": {"agree": 2, "disagree": 0}, "on_each_pair's_order": {"agree": 1, "disagree": 0}, "mean_difference": -0.005, "mean_absolute_difference_as_percent_of_the_mean_size": 0.5, "mean_absolute_difference_in_changes_between_members_as_percent_of_their_mean_size": 2.0}, "CCSD(T) on a cluster against r²SCAN+rVV10": {"on_each_member's_sign": {"agree": 2, "disagree": 0}, "on_each_pair's_order": {"agree": 1, "disagree": 0}, "mean_difference": 0.02, "mean_absolute_difference_as_percent_of_the_mean_size": 1.9, "mean_absolute_difference_in_changes_between_members_as_percent_of_their_mean_size": 8.2}, "RPBE against r²SCAN+rVV10": {"on_each_member's_sign": {"agree": 2, "disagree": 0}, "on_each_pair's_order": {"agree": 1, "disagree": 0}, "mean_difference": -0.06, "mean_absolute_difference_as_percent_of_the_mean_size": 5.6, "mean_absolute_difference_in_changes_between_members_as_percent_of_their_mean_size": 16.3}}}]}